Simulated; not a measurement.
{"material": "amorphous Sn₅₃Si₂₇Ga₂₀ oxide", "nominal_atomic_percent": {"Ga": 6.9, "O": 65.52, "Si": 9.31, "Sn": 18.28}, "how_its_cells_were_made": "The learned potential PET-MAD-S 1.6 cooled 6 melts of about 100 atoms (starting temperature 3600 to 4100 K) at 79 to 90 K/ps, with its pressure corrected to DFT's, to 45% of their starting temperature, and then to 300 K in a few ps. VASP, in r²SCAN+rVV10 without spin, then relaxed each glass's atoms and volume at 0 K. Springs kept the hot anions from pairing. So fast a quench leaves more disorder than a real glass has, and the composition may really crystallise or unmix.", "cell": "Number 4 of 6. One cell's values scatter about the glass's.", "atoms_in_the_cell": {"Ga": 8, "O": 66, "Si": 9, "Sn": 18}, "structure": {"method": "A learned potential's quench, last relaxed in r²SCAN+rVV10 by our DFT code.", "cubic_cell_side_angstrom": 11.037, "positions_angstrom": {"Ga": [[7.78, 10.52, 3.86], [0.82, 2.12, 5.47], [1.1, 5.99, 7.35], [3.54, 10.6, 1.43], [1.56, 4.36, 3.14], [0.38, 9.1, 7.95], [6.39, 4.06, 5.18], [8.91, 4.56, 3.76]], "O": [[10.86, 4.78, 3.8], [4.8, 1.71, 9.61], [4.19, 9.07, 6.17], [3.66, 4.06, 3.68], [0.71, 7.34, 8.54], [8.46, 2.04, 10.99], [7.71, 5.55, 0.01], [2.34, 9.22, 8.41], [9.02, 9.71, 5.09], [6.55, 9.19, 3.77], [0.6, 4.5, 8.43], [9.25, 0.19, 7.26], [9.29, 5.27, 1.9], [0.41, 10.67, 3.03], [10.77, 3.31, 6.37], [0.03, 7.68, 2.37], [6.25, 7.95, 10.77], [9.08, 5.04, 7.82], [2.75, 5.82, 6.58], [2.77, 5.68, 9.41], [2.51, 0.93, 8.48], [1.57, 2.67, 3.91], [1.22, 6.48, 0.23], [7.74, 7.41, 2.06], [8.77, 0.14, 2.59], [7.06, 9.86, 6.92], [5.28, 2.57, 5.16], [4.86, 7.24, 4.02], [4.87, 0.34, 4.47], [2.03, 6.09, 3.77], [3.25, 1.37, 2.1], [0.74, 8.39, 5.0], [5.3, 9.69, 9.0], [5.13, 10.36, 0.56], [7.0, 7.34, 5.87], [5.7, 4.66, 9.14], [0.92, 8.8, 10.97], [4.72, 7.07, 8.37], [10.59, 3.87, 10.72], [9.68, 7.31, 0.2], [2.46, 1.1, 5.59], [10.74, 10.18, 9.28], [10.3, 10.47, 0.72], [3.7, 8.41, 10.91], [10.36, 1.11, 5.08], [8.17, 3.68, 5.51], [10.8, 6.25, 6.18], [8.64, 2.97, 2.92], [10.85, 1.8, 1.81], [1.72, 3.89, 1.36], [9.45, 2.52, 8.26], [6.84, 1.77, 7.11], [8.97, 6.52, 4.54], [9.57, 8.59, 7.27], [0.33, 1.16, 10.32], [7.76, 10.97, 9.47], [2.51, 2.87, 10.25], [5.18, 5.15, 6.08], [4.88, 0.45, 6.99], [2.02, 10.97, 0.37], [3.23, 9.55, 2.87], [3.46, 3.28, 7.81], [7.48, 7.28, 8.27], [6.87, 5.1, 3.74], [0.92, 10.36, 6.65], [7.32, 0.84, 5.0]], "Si": [[10.23, 3.9, 7.83], [10.28, 0.27, 2.11], [3.37, 2.18, 8.99], [8.56, 6.46, 1.05], [5.84, 1.12, 5.77], [5.14, 9.1, 10.59], [0.13, 7.59, 0.79], [0.53, 10.48, 10.7], [8.66, 9.84, 6.73]], "Sn": [[9.43, 0.98, 9.64], [3.72, 5.75, 4.75], [4.58, 9.32, 4.2], [5.86, 8.33, 7.35], [1.33, 4.62, 10.46], [6.53, 6.31, 9.72], [0.07, 6.76, 4.15], [8.83, 6.68, 6.73], [6.12, 0.59, 8.7], [9.35, 3.29, 1.13], [7.0, 7.11, 3.85], [2.34, 7.68, 9.75], [2.95, 10.66, 7.08], [1.63, 1.92, 0.84], [8.79, 1.89, 6.24], [3.54, 2.01, 4.03], [0.02, 10.18, 4.86], [4.19, 5.11, 7.94]]}}, "density": {"method": "The volume that VASP's r²SCAN+rVV10 gave after the learned potential's quench.", "known_error": "It was 4% from the measured density (root mean square) in 45 oxide glasses and dense films.", "g_per_cm3": 4.94}, "thermal_conductivity": {"method": "Calculated by the harmonic theory of Allen and Feldman, in r²SCAN+rVV10 without spin, by our plane-wave PAW DFT code. That relaxed the cell's atoms again at its volume, to 0.003 eV/Å, and found its force constants by perturbation theory, at 500 eV and Γ. They were interpolated to 4×4×4 wavevectors, with the long-ranged forces of the Born charges. A mode's diffusivity sums its couplings to the others by the heat flux, and we gave that sum's delta function a Gaussian's standard deviation of 1.2 meV, which is four spacings of the lower half of the modes. The modes have Bose–Einstein statistics, and the structure is frozen at every temperature. Anharmonicity, the long free paths of sound waves, any electrons' heat and a film's interfaces are left out.", "known_error": "It usually reads low, and it failed its check on films. For about 55 bulk oxide glasses at room temperature, it gave a median 0.8 of the measured value, and 0.65 to 1.1 for eight in ten. About a quarter of those were measured as diffusivities, which we multiplied by our own heat capacities. For 19 oxide and nitride films the median was 0.8 too, but that range was 0.5 to 1.6, and it predicted the changes between one laboratory's films no better than assuming none. In–Zn and In–Ga–Zn oxides read 0.45 to 0.75, and no oxide of Hf or Zr could be checked. Other temperatures are nearly unchecked, and the cold values can be much lower still, as Si₃N₄'s was at 100 K.", "at_300_k_w_per_m_k": 0.605, "along_x_y_and_z_at_300_k_w_per_m_k": [0.61, 0.656, 0.548], "by_temperature_w_per_m_k": {"100 K": 0.342, "150 K": 0.447, "200 K": 0.518, "250 K": 0.568, "300 K": 0.605, "400 K": 0.651, "500 K": 0.678, "600 K": 0.695}}, "dielectric_response": {"method": "Perturbation theory in r²SCAN+rVV10 by our DFT code, on a shifted 2×2×2 mesh, with the ions' part from the harmonic modes at Γ. One soft mode can dominate that part in a cell.", "known_error": "These weren't themselves checked against measurements. In 356 oxide cells both constants were a median 2% above those of a method in VASP, whose static constant erred by about 25% against measured oxides. That one was 1.6 to 1.8 times too high for five of nine films with much La or Zr, and only 0.4 to 0.6 of the four highest measured constants, those of Nb₂O₅, SrTa₂O₆, LaLuO₃ and a bismuth borate.", "electronic_dielectric_constant": 3.4, "static_dielectric_constant": 9.58, "mean_born_charges_e": {"Ga": 2.95, "O": -1.89, "Si": 3.35, "Sn": 3.94}}, "run_times": ["r²SCAN+rVV10 relaxation, perturbation theory with a field and Allen–Feldman sums in our DFT code (101 atoms): 590 s on 16 vCPUs (AMD EPYC)."]}